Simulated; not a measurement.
{"formula": "B6C", "space_group": "R-3m", "property": "surface energy and work function", "of": {"face": "(1 0 -1 1)", "terminations": ["half a plane of C, with 2 B at 0.18 Å beneath it as cut", "half a plane of C, with C at 1.17 Å beneath it as cut"]}, "method": {"name": "r²SCAN on a slab", "program": "dft", "known_error": "In our r²SCAN tests, work functions were 0.2 eV too low on average and up to 0.7 (37 faces of 16 crystals), and five elements' mean surface energies within 21% of measurement; compounds' are untested."}, "notes": ["The surface stress is rough: in our test on one face of a metal, it went from 0.8 to 1.9 N/m with the mesh and the thickness.", "The cut leaves half of one plane on each side, and a face that ends in a whole plane can have very different values.", "The cut breaks 10.3 B–C (1.54 Å) and 4.1 B–B (1.70 Å) bonds per nm², for the two new faces together.", "The slab's two sides differ, so its energy and stress are their means, and any pair of numbers is in the order of the terminations.", "The slab is bare and stoichiometric. A learned potential (PET-OMat) chose its cut and starting positions, from which r²SCAN relaxed it, with its middle held. A reconstruction may have been missed, and no other thickness was tried."], "caution": "Some of these results are doubtful; see the notes after them.", "values": {"mean_surface_energy_J_per_m2": 3.33, "work_function_eV": [4.76, 4.86], "mean_tensile_surface_stress_averaged_over_directions_N_per_m": -1.2, "outer_atoms_move_out_from_slab_middle_A": [{"C": -0.27}, {"C": -0.8}]}, "structure": {"cell": {"a": 5.541, "c": 12.218}, "sites": [["B", "18h", 0.1125, 0.8875, 0.3886], ["B", "18h", 0.1601, 0.8399, 0.1409], ["C", "6c", 0, 0, 0.1307]], "relaxed_in": "r²SCAN", "starting_structure": "a calculated one from the Open Quantum Materials Database", "slab": {"atoms": 84, "thickness_A": 13.4, "surface_cell": {"a": 5.18, "b": 9.39, "gamma": 94.6}}}, "ground_state": {"method": "r²SCAN", "program": "dft", "energy_above_hull_meV_per_atom": 54, "magnetic_order": "none"}, "notes_on_the_results": {"notes": ["Relaxing forms new C–C bonds of 1.29 Å.", "It moves C atoms by up to 1.3 Å, so the values are of a face that has rearranged, and may no longer end as it was cut.", "Another cut of this face gives 3.44 J/m², as the mean of its two sides."]}, "run_times": {"this_property": ["The learned potential PET-OMat, first guess at the structure, which DFT may not use (14 atoms): 11 s on 4 vCPUs (Intel Xeon).", "The learned potential PET-OMat, screening and relaxations of candidate slabs, 3 runs (at most 112 atoms): from 1.8 min (1 face) to 8.0 min (12 faces) on 16 vCPUs (AMD EPYC), summing to 12 min.", "r²SCAN relaxation in a fixed cell, 4 runs (cell with vacuum): from 9 s (42 atoms, 49 k-points, 5 steps) to 74 s (84 atoms, 28 k-points, 10 steps) on 16 vCPUs (AMD EPYC), summing to 2.2 min.", "r²SCAN single point, 8 runs: from 10 s (14 atoms, 1,815 k-points) to 83 s (84 atoms, 66 k-points, cell with vacuum) on 16 vCPUs (AMD EPYC), summing to 4.3 min.", "Together these used 5.0 vCPU-hours.", "These runs were for 4 cuts of its faces together."]}}